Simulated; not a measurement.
{"formula": "CaIrZnGa", "space_group": "C2/m", "property": "optical response and colour of a metal", "method": {"name": "r²SCAN", "program": "dft", "known_error": "In our tests on 21 metals, its reflectance near 633 nm missed the measured one by 4 percentage points in the median, but by 19 to 28 in copper, TiN and AuAl₂, and in an earlier test by 38 in VN."}, "notes": ["The spectrum is that of independent particles, without local fields or spin–orbit coupling. The free electrons' damping isn't calculated, but taken as 0.1 eV. The transitions between bands are smeared by 0.1 eV, and their lifetimes, which would smooth peaks and dips, are left out.", "A reflectance is a flat surface's at normal incidence, and the colour is that of its mirror reflection in daylight. They and ε are means over polarisations. The film is free-standing and has that mean ε, and the sunlight is AM1.5G. The sphere is far smaller than the wavelength, and a value for a range is a mean over photon energy. The dip is the lowest clear local minimum from 390 to 750 nm, and its place is only rough.", "The lowest plasmon is taken as the first energy at which ε₁ rises through zero with an ε₂ under 2, or under 5 if that zero is sharp. The strongest peak of energy loss can lie far higher. Over 8 eV ε₁ often grazes zero, so the plasmon can be many eV wide, and another zero could have counted. Its energy hasn't been tested against measurement."], "values": {"unscreened_plasma_energy_of_free_electrons_eV": 3.63, "least_unscreened_plasma_energy_over_polarisations_eV": 2.38, "polarisation_of_plasmon_and_onset": "in the direction in which the crystal conducts best", "lowest_plasmon_eV": 14.19, "interband_onset_eV": null, "reflectance_percent": {"450 nm": 48, "550 nm": 48, "633 nm": 53, "650 nm": 54}, "permittivity_at_633_nm": {"ε1": -2.9, "ε2": 16}, "dip_in_reflectance": {"wavelength_nm": 510, "reflectance_percent": 45}, "interband_ε2": {"0.5 eV": 53, "0.75 eV": 39, "1 eV": 31, "1.25 eV": 28, "1.5 eV": 22, "2 eV": 15, "3 eV": 11, "5 eV": 5.1}, "plasmonic_quality_−ε1/ε2_at_633_nm": 0.18, "colour_CIELAB": {"L*": 75, "a*": 4, "b*": 1, "C*": 4}, "sunlight_absorbed_by_an_opaque_piece_percent": 44, "daylight_through_a_10_nm_film_percent": 30, "width_of_hyperbolic_range_eV": 0.0, "absorption_of_a_small_sphere_in_water_um2_per_um3": {"400 to 700 nm": 17, "700 to 1350 nm": 5.7}, "mean_interband_ε2_from_800_to_2500_nm": 34}, "structure": {"cell": {"a": 10.895, "b": 4.188, "c": 6.63, "beta": 91.59}, "sites": [["Ca", "4i", 0.066, 0, 0.2503], ["Ir", "4i", 0.2174, 0, 0.6995], ["Zn", "4i", 0.3165, 0, 0.0539], ["Ga", "4i", 0.3783, 0, 0.4336]], "relaxed_in": "r²SCAN", "starting_structure": "a calculated one from the Open Quantum Materials Database"}, "ground_state": {"method": "r²SCAN", "program": "dft", "energy_above_hull_meV_per_atom": 37, "magnetic_order": "none"}, "notes_on_the_results": {"notes": ["The free electrons' plasma energy is 3.63 eV (4.3 along b, 3.9 nearly perpendicular to the ab plane and 2.4 at 3° from a). The plasmon is given for light polarised in the direction in which the crystal conducts best. That polarisation's ε₁ first rises through zero at 0.88 eV, but with an ε₂ of 38 that is too damped to count as a plasmon. The lowest zero that is sharp, or has little loss, is the plasmon at 14.19 eV.", "Up to 8 eV, the mean ε₂ of the transitions between bands has a local peak of 54 at 0.5 eV. For light polarised in the direction in which the crystal conducts best, the ε₂ of the transitions between bands is already over 1 at 0.3 eV, the lowest energy that is looked at, so no onset is given. A clear window, in which it stays under 1 just above the plasmon, is looked for only where the plasmon lies under 5 eV.", "At 633 nm, by axis, ε is −6.4 + 20i along b, −2.1 + 10i nearly perpendicular to the bc plane and −0.09 + 17i at 9° from c. Depending on the polarisation, the reflectance runs from 47 to 61%, a contrast of 13 points by the unrounded values.", "The absorption of a small sphere of it in water has no strong, clear peak between 0.5 and 5 eV, but rises to 84 μm² per μm³ by 5 eV. The sphere's plasmon needs ε₁ near −3.5 and a small ε₂.", "From 1.97 eV to 3.98 eV, ε₁ is negative for one polarisation and positive for another, and that is the widest of several such stretches. But to count as hyperbolic it has to be larger in size than ε₂ in both, and no such range is 0.05 eV wide. Within that stretch it comes nearest at 3.01 eV, where ε is −7.5 + 13i along b and 5.8 + 10i along a."]}, "run_times": {"this_property": ["r²SCAN single point with independent-particle optics (8 atoms, 384 k-points, 118 bands, k·p interpolation between the k-points): 2.2 min on 4 vCPUs (AMD EPYC)."]}}